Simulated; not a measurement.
{"formula": "Li2GeF6", "space_group": "P4_2/mnm", "property": "refractive index and optical absorption", "method": {"name": "r²SCAN by independent particles, moved to HSE06's gap, without excitons, local fields, phonons or spin–orbit coupling", "program": "dft", "known_error": "In our tests on 54 crystals with direct gaps over 1.2 eV, it missed the refractive index measured below the gap by 3% on average, while Abbe numbers were about a quarter too high, and absorption near the edge was often only half the measured."}, "notes": ["The onsets rest on HSE06's gap, which is too narrow in such halides, and leave out excitons, which lower a real edge and so take back part of that error. In our tests on five, that gap lay from 1.5 eV under the measured edge of absorption to 0.3 above it.", "The remaining notes are on the crystal's structure and ground state.", "The gap of a halide in r²SCAN is typically 25 to 35% too narrow, by our tests."], "values": {"refractive_index_at_long_wavelengths": 1.42, "electronic_permittivity": 2.01, "refractive_index_at_589_nm": 1.42, "refractive_index_at_589_nm_by_polarisation": {"across c": 1.42, "along c": 1.43}, "birefringence_at_long_wavelengths": 0.015, "birefringence_at_589_nm": 0.016, "abbe_number": 120, "onset_of_direct_absorption_at_1_per_μm_eV": 9.25, "onset_above_band_gap_eV": 0.44, "onset_of_direct_absorption_at_10_per_μm_eV": 9.65, "direct_absorption_at_589_nm_per_μm": 0, "efficiency_of_an_ideal_solar_cell_0.5_μm_thick_by_direct_absorption_percent": 0.0}, "structure": {"cell": {"a": 4.558, "c": 8.756}, "sites": [["Li", "4e", 0, 0, 0.3384], ["Ge", "2a", 0, 0, 0], ["F", "4f", 0.2805, 0.2805, 0], ["F", "8j", 0.3096, 0.3096, 0.3493]], "relaxed_in": "r²SCAN", "starting_structure": "a calculated one from the Materials Project"}, "ground_state": {"method": "r²SCAN", "program": "dft", "energy_above_hull_meV_per_atom": 0, "magnetic_order": "none"}, "notes_on_the_results": {"notes": ["Every transition is moved up by 1.56 eV, which makes the least direct gap 8.81 eV, as in HSE06. That is also its band gap.", "The transition across r²SCAN's least direct gap, at Γ, is forbidden or nearly so: its Kane energy 2|p|²/m is under 0.01 eV. The first transition at that point whose mean Kane energy is 1 eV or more lies 0.44 eV higher.", "Direct absorption that is under 1 per μm, but can still matter in a thick piece, begins at the least direct gap of 8.81 eV.", "Some polarisation reaches 1 per μm at 9.24 eV, and at 9.63 eV all of them do, a spread of 0.38 eV. By axis, it is first reached at 9.24 eV across c and 9.63 eV along c.", "Up to 16 eV, the mean ε₂, smoothed, has peaks of 1.3 at 10.7 eV and 2.8 at 14.1 eV."]}, "run_times": {"this_property": ["HSE06 single point with band energies (18 atoms, 32 k-points, bands at 1 k-point): 10 s on 16 vCPUs (AMD EPYC).", "r²SCAN single point with independent-particle optics, 2 runs (18 atoms, 100 k-points): 9 s (1 k-point for the optics, 35 empty bands) and 2.5 min (50 empty bands) on 4 vCPUs (AMD EPYC).", "Together these used 13 vCPU-minutes."]}}